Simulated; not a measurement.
{"formula": "C14H16AuS6", "space_group": "P-1", "property": "electric field gradients and quadrupole couplings", "method": {"name": "r²SCAN+rVV10", "program": "dft", "known_error": "These runs use's own PAW data, which differ from the ground state's."}, "notes": ["The gradients are for atoms at rest. Vzz is the tensor's principal value of largest size. A coupling is the size of eQVzz/h, for the isotope's tabulated quadrupole moment Q (Stone, IAEA, INDC(NDS)-0833, 2021). A site's number counts its element's sites in the structure's order.", "Spin–orbit coupling is left out, which can move the gradients at and beside Au. In our tests it moved some heavy elements' by next to nothing, and Bi's in Bi₂Se₃ by over half.", "Our tests had no ²H. Where water or a CH₃, NH₃ or NH₄ group turns, a measured coupling is an average, and can be far smaller."], "caution": "Some of these results are doubtful; see the notes after them.", "structure": {"cell": {"a": 6.016, "b": 7.336, "c": 10.321, "alpha": 99.57, "beta": 98.37, "gamma": 109.12}, "sites": [["Au", "1a", 0, 0, 0], ["C", "2i", 0.1667, 0.951, 0.3903], ["C", "2i", 0.2969, 0.5608, 0.5866], ["C", "2i", 0.3383, 0.9483, 0.3004], ["C", "2i", 0.3672, 0.9521, 0.8221], ["C", "2i", 0.3995, 0.1523, 0.8411], ["C", "2i", 0.5069, 0.6864, 0.7039], ["C", "2i", 0.4829, 0.1049, 0.2586], ["H", "2i", 0.0646, 0.0435, 0.3642], ["H", "2i", 0.0377, 0.8028, 0.3819], ["H", "2i", 0.1262, 0.5594, 0.6117], ["H", "2i", 0.262, 0.0111, 0.4959], ["H", "2i", 0.2904, 0.4081, 0.5624], ["H", "2i", 0.3145, 0.62, 0.4967], ["H", "2i", 0.3228, 0.3156, 0.3201], ["H", "2i", 0.488, 0.6218, 0.792], ["S", "2i", 0.1647, 0.7902, 0.8909], ["S", "2i", 0.2398, 0.2668, 0.9273], ["S", "2i", 0.3807, 0.7294, 0.2392]], "relaxed_in": "r²SCAN+rVV10", "starting_structure": "a measured one from the Crystallography Open Database"}, "values": {"sites": {"Au": {"Vzz_1e21_V_per_m2": 14.0, "asymmetry": 0.74, "Vzz_axis": "at 90° to its shortest bond (to S)", "isotope": "197Au", "quadrupole_coupling_size_MHz": 185, "highest_NQR_line_MHz": 101}, "C1": {"Vzz_1e21_V_per_m2": 0.99, "asymmetry": 0.24}, "C2": {"Vzz_1e21_V_per_m2": 0.66, "asymmetry": 0.17}, "C3": {"Vzz_1e21_V_per_m2": -2.42, "asymmetry": 0.17}, "C4": {"Vzz_1e21_V_per_m2": -1.84, "asymmetry": 0.25}, "C5": {"Vzz_1e21_V_per_m2": -1.36, "asymmetry": 0.71}, "C6": {"Vzz_1e21_V_per_m2": 0.81, "asymmetry": 0.95}, "C7": {"Vzz_1e21_V_per_m2": 1.77, "asymmetry": 0.35}, "H1": {"Vzz_1e21_V_per_m2": 2.65, "asymmetry": 0.04, "isotope": "2H", "quadrupole_coupling_size_MHz": 0.183, "highest_NQR_line_MHz": 0.139}, "H2": {"Vzz_1e21_V_per_m2": 2.7, "asymmetry": 0.05, "isotope": "2H", "quadrupole_coupling_size_MHz": 0.186, "highest_NQR_line_MHz": 0.142}, "H3": {"Vzz_1e21_V_per_m2": 2.68, "asymmetry": 0.03, "isotope": "2H", "quadrupole_coupling_size_MHz": 0.185, "highest_NQR_line_MHz": 0.14}, "H4": {"Vzz_1e21_V_per_m2": 2.61, "asymmetry": 0.03, "isotope": "2H", "quadrupole_coupling_size_MHz": 0.18, "highest_NQR_line_MHz": 0.137}, "H5": {"Vzz_1e21_V_per_m2": 2.69, "asymmetry": 0.02, "isotope": "2H", "quadrupole_coupling_size_MHz": 0.186, "highest_NQR_line_MHz": 0.14}, "H6": {"Vzz_1e21_V_per_m2": 2.69, "asymmetry": 0.03, "isotope": "2H", "quadrupole_coupling_size_MHz": 0.186, "highest_NQR_line_MHz": 0.141}, "H7": {"Vzz_1e21_V_per_m2": 2.64, "asymmetry": 0.03, "isotope": "2H", "quadrupole_coupling_size_MHz": 0.182, "highest_NQR_line_MHz": 0.138}, "H8": {"Vzz_1e21_V_per_m2": 2.56, "asymmetry": 0.03, "isotope": "2H", "quadrupole_coupling_size_MHz": 0.177, "highest_NQR_line_MHz": 0.134}, "S1": {"Vzz_1e21_V_per_m2": 15.3, "asymmetry": 0.88, "isotope": "33S", "quadrupole_coupling_size_MHz": 25.7, "highest_NQR_line_MHz": 14.4}, "S2": {"Vzz_1e21_V_per_m2": 16.6, "asymmetry": 0.87, "isotope": "33S", "quadrupole_coupling_size_MHz": 27.8, "highest_NQR_line_MHz": 15.5}, "S3": {"Vzz_1e21_V_per_m2": 18.1, "asymmetry": 0.76, "isotope": "33S", "quadrupole_coupling_size_MHz": 30.3, "highest_NQR_line_MHz": 16.5}}}, "ground_state": {"method": "r²SCAN+rVV10", "program": "dft", "energy_above_hull_meV_per_atom": 110, "magnetic_order": "none"}, "notes_on_the_results": {"notes": ["By Löwdin's projections in the DFT code, Au's d orbitals hold 9.32 electrons, and dxy + dx²−y² − (dxz + dyz)/2 − dz² is −0.48, with z along the axis of Vzz. These counts move charge from anions to cations, so they compare only between sites with like neighbours, and to about 0.03 electron. A positive imbalance makes Vzz more positive, but uneven p orbitals, which aren't counted, often outweigh it.", "The gradient at Au is less sure than the known error says. Those of linear gold(I) were 11 to 38% too small, and those of square-planar gold(III) up to 1.9 mm/s off, most of all where the measured one is near zero.", "At C1, C2, C3, C4, C5, C6, C7, H1, H2, H3, H4, H5, H6, H7, H8, S1, S2 and S3, a coarser mesh of k-points may change the gradient by up to a quarter, or by 0.04 × 10²¹ V/m² where it is small.", "Where the asymmetry is near 1, Vzz's sign and axis say little.", "The remaining notes are on the crystal's structure and ground state.", "Its volume ends 6% smaller than in the measured structure from which it began. The calculation leaves out thermal and zero-point expansion.", "The ground state's Fermi level lies about 0.3 eV below a gap of about 0.4 eV, with 1 hole between them for every 37 atoms."]}, "run_times": {"this_property": ["r²SCAN+rVV10 single point with electric field gradients (37 atoms, 315 k-points): 2.5 min on 4 vCPUs (Intel Xeon).", "r²SCAN+rVV10 single point with electric field gradients on a coarser k-mesh as a check (37 atoms, 144 k-points): 1.9 min on 4 vCPUs (Intel Xeon).", "r²SCAN+rVV10 single point (37 atoms, 252 k-points): 49 s on 16 vCPUs (AMD EPYC).", "Together these used 31 vCPU-minutes."]}}